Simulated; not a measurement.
{"formula": "TiAgZn4", "space_group": "P4/mmm", "property": "plasma frequency and Fermi velocity", "method": {"name": "r²SCAN", "program": "The DFT code and BoltzTraP2 26.3.1", "known_error": "In our tests on 28 metals, its plasma frequencies missed the measured ones by 13% in the median and were mostly too high, most of all in the magnets Fe and FeSn, at 1.7 and 2.6 times the measured."}, "notes": ["BoltzTraP2 interpolated the bands from 765 irreducible k-points. The sums over the Fermi surface are at 300 K, without spin–orbit coupling. The plasma frequency is Drude's, unscreened. All electrons are taken to have one mean free path λ, which isn't calculated. Correlations that make electrons heavier are left out.", "These are the figures of the magnetic order that is given, and can change much with that order.", "The remaining notes are on the crystal's structure and ground state.", "r²SCAN can give a metal moments that are too large, or that the real one lacks, and can choose the wrong order."], "caution": "The crystal's structure or ground state is in some doubt; see the notes after the results.", "values": {"plasma_frequency_eV": 4.92, "rms_fermi_velocity_1e5_m_per_s": 7.2, "resistivity_times_mean_free_path_1e-16_ohm_m2": 15.2, "lowest_plasma_frequency_eV": 3.7, "highest_plasma_frequency_eV": 5.43, "resistivity_times_mean_free_path_along_best_axis_1e-16_ohm_m2": 12.7, "resistivity_times_mean_free_path_along_worst_axis_1e-16_ohm_m2": 24.8}, "structure": {"cell": {"a": 2.864, "c": 10.922}, "sites": [["Ti", "1a", 0, 0, 0], ["Ag", "1d", 0.5, 0.5, 0.5], ["Zn", "2g", 0, 0, 0.3274], ["Zn", "2h", 0.5, 0.5, 0.1735]], "relaxed_in": "r²SCAN", "starting_structure": "a calculated one from the Alexandria database"}, "ground_state": {"method": "r²SCAN", "program": "dft", "energy_above_hull_meV_per_atom": 47, "magnetic_order": "antiferromagnetic", "kind_of_order_is_decided_in_this_method": false}, "notes_on_the_results": {"notes": ["The plasma frequency is 5.43 eV in the ab plane and 3.70 along c, with a root mean square of 4.92. On their own k-mesh, these sums have 0.27 states per eV and atom at the Fermi level.", "The resistivity times λ is 12.7 × 10⁻¹⁶ Ω m² in the ab plane and 24.8 along c, with a harmonic mean of 15.2.", "The remaining notes are on the crystal's structure and ground state.", "The magnetic order is undecided, since the lowest states are too close to rank with confidence."]}, "run_times": {"this_property": ["r²SCAN single point with band energies, 8 runs (12 atoms, 576 k-points, spin-polarised): from 29 s (bands at 382 k-points) to 93 s (bands at 320 k-points) on 16 vCPUs, summing to 6.8 min.", "BoltzTraP2, band interpolation and Boltzmann transport, 4 runs (12 atoms, 16 bands): from 17 s (306 irreducible k-points) to 25 s (765 irreducible k-points) on 4 vCPUs (AMD EPYC), summing to 78 s.", "Together these used 1.9 vCPU-hours."]}}